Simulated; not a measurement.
{"formula": "TiCr2", "space_group": "Fd-3m", "property": "electric field gradients and quadrupole couplings", "method": {"name": "r²SCAN", "program": "dft", "known_error": "In our tests on 74 crystals, 83 quadrupole couplings of various elements lay typically 10% from the measured ones, and within 25% four times in five, though small ones can be far off."}, "notes": ["The gradients are for atoms at rest. Vzz is the tensor's principal value of largest size. A coupling is the size of eQVzz/h, for the isotope's tabulated quadrupole moment Q (Stone, IAEA, INDC(NDS)-0833, 2021).", "The remaining notes are on the crystal's structure and ground state.", "r²SCAN puts the magnetic metals Cr, Fe and Co too low in energy beside many of their compounds, so one that has been made can seem unstable, most of all where that element is among its competing phases."], "caution": "Some of these results are doubtful; see the notes after them.", "values": {"sites": {"Ti": {"Vzz_1e21_V_per_m2": 0.0}, "Cr": {"Vzz_1e21_V_per_m2": -0.61, "asymmetry": 0.0, "Vzz_axis": "along ⟨111⟩", "isotope": "53Cr", "quadrupole_coupling_size_MHz": 2.22, "highest_NQR_line_MHz": 1.11}}}, "structure": {"origin_choice": 2, "cell": {"a": 6.823}, "sites": [["Ti", "8a", 0.125, 0.125, 0.125], ["Cr", "16d", 0.5, 0.5, 0.5]], "relaxed_in": "r²SCAN", "starting_structure": "a calculated one from the Materials Project"}, "ground_state": {"method": "r²SCAN", "program": "dft", "energy_above_hull_meV_per_atom": 82, "magnetic_order": "none"}, "notes_on_the_results": {"notes": ["At Cr, a coarser mesh of k-points changes the gradient by 19%.", "By Löwdin's projections, Cr's d orbitals hold 5.29 electrons, and dxy + dx²−y² − (dxz + dyz)/2 − dz² is −0.05, with z along the axis of Vzz. These counts move charge from anions to cations, so they compare only between sites with like neighbours, and to about 0.03 electron. A positive imbalance makes Vzz more positive, but uneven p orbitals, which aren't counted, often outweigh it."]}, "run_times": {"this_property": ["r²SCAN single point with electric field gradients, 2 runs (6 atoms): 7 s (13×13×13 k-mesh) and 11 s (17×17×17 k-mesh) on 4 vCPUs (Intel Xeon).", "r²SCAN single point (6 atoms, 10×10×10 k-mesh): 4 s on 4 vCPUs (Intel Xeon).", "Together these used 88 vCPU-seconds."]}}